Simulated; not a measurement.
{"formula": "Sr4As2O", "space_group": "I4/mmm", "property": "point defect", "of": {"defect": "O on As's site"}, "method": {"name": "r²SCAN+rVV10 supercell at one k-point, searched from several starting structures in PBEsol, relaxed in VASP, given its energies by single points in our DFT code, corrected for its size, and set against HSE06's band edges", "program": "VASP 6.6.1 for the supercells' structures, with our DFT code for their energies, our DFT code for the band edges and the permittivity, and pydefect 0.10.1 for the correction", "known_error": "This sort of defect wasn't checked systematically, but donors' levels deeper than 0.1 eV were 0.4 eV from measured ones on average, and anion vacancies' 0.6 eV; formation energies were 0.5 eV off for Schottky and Frenkel pairs, nearly all in halides, and a like calculation of neutral oxygen vacancies was 0.8 eV off. All those tests but the oxygen vacancies' had VASP's energies for the supercells, and not our DFT code's. The cells weren't relaxed again in our DFT code, which would usually change the energies only slightly. A capture's relaxation and emission peak are more sensitive to that."}, "notes": ["Charges from +1 to −3 were calculated, in a supercell of 56 atoms whose images lie 9.7 Å apart. There, at one mean-value k-point, away from Γ, VASP relaxed 21 defect structures with PBEsol, and then, with r²SCAN+rVV10, the best at each charge that the defect held. A relaxation stops, often at its first step in the second functional, once it is predicted to gain under 4 meV more in the first or 8 meV in the second, and that gain is counted. One that runs out of steps may have up to 50 meV left. The size correction (after Kumagai and Oba) uses a static permittivity of 25 to 44 by axis.", "O₂ is taken as no richer than at 1000 K and 1 bar, and all else is at 0 K.", "Only the nearest neighbours are listed, so longer bonds may be left out.", "The remaining notes are on the crystal's structure and ground state.", "The gap in r²SCAN+rVV10 is typically 20 to 30% too narrow, by our tests."], "caution": "Some of these results are doubtful; see the notes after them.", "values": {"host_band_gap_eV": 1.83, "stable_charges": [1, 0], "transition_levels": [{"charges": "+1/0", "above_valence_band_eV": 1.34, "below_conduction_band_eV": 0.49}], "formation_energy_with_fermi_level_at_valence_band_top_eV": {"+1": 0.62, "0": 1.96, "-1": 3.81, "-2": 6.14}, "formation_energy_with_fermi_level_in_mid_gap_eV": 1.54, "growth_for_these_energies": {"favours_the_defect": "most", "chemical_potentials_from_elements_at_0_K_eV": {"O": -6.08, "As": -3.54}, "in_equilibrium_with": ["elemental Sr", "solid SrO from the Materials Project"]}, "opposite_growth": {"chemical_potentials_from_elements_at_0_K_eV": {"O": null, "As": null}, "in_equilibrium_with": null, "adds_to_formation_energy_eV": null}, "unpaired_electrons": {"+1": 0, "0": 1}, "capture_of_a_carrier": {"charge_before": 0, "captures": "hole", "zero_phonon_line_eV": 1.34, "relaxation_energy_eV": 0.64, "mean_phonon_energy_meV": null, "huang_rhys_factor": null, "classical_barrier_to_nonradiative_capture_eV": null, "emission_peak_if_radiative_eV": 0.7, "emission_width_at_300_K_eV": 0.44}}, "structure": {"cell": {"a": 4.827, "c": 16.284}, "sites": [["Sr", "4c", 0, 0.5, 0], ["Sr", "4e", 0, 0, 0.1731], ["As", "4e", 0, 0, 0.364], ["O", "2a", 0, 0, 0]], "relaxed_in": "r²SCAN+rVV10", "starting_structure": "a calculated one from the Materials Project"}, "ground_state": {"method": "r²SCAN+rVV10", "program": "our DFT code", "energy_above_hull_meV_per_atom": 0, "magnetic_order": "none"}, "notes_on_the_results": {"notes": ["Aligned by the mean electrostatic potential, HSE06's valence-band top lies 0.24 eV below r²SCAN+rVV10's, and its conduction-band bottom 0.10 eV above r²SCAN+rVV10's, whose gap is 1.49 eV with the supercell's settings. Unless it is said below, a deep level stays put while those edges move, so its depth changes by that edge's shift.", "The formation energies and levels are from single points in our DFT code with r²SCAN+rVV10, at the same k-point, on the structures that VASP relaxed: the perfect cell's and the defect's at charges of +1, 0, −1, −2 and −3. The elements' energies are our DFT code's too, as the chemical potentials are. The structures, the spins, the orbitals that decide which states count and the relaxation that follows a capture are VASP's. So are r²SCAN's own gap and band edges above.", "No negative state was found to be stable in the gap (though the crossing (0/−1) lies only 0.01 eV inside the conduction band).", "At a charge of +1, it has 4 Sr at 2.54 Å, where As had 9 Sr at 3.11 to 3.47 Å (of which 5 Sr are now 4.00 to 4.12 Å away), and lies 0.9 Å off the site. At a charge of 0, with one unpaired electron and 37% of the atoms' spin on one O and one Sr, it has 4 Sr at 2.36 to 2.50 Å, where As had 9 Sr at 3.11 to 3.47 Å (of which 5 Sr are now 4.07 to 4.91 Å away), and lies 1.6 Å off the site.", "At a charge of 0 the defect can capture a hole from the valence-band top, which frees 1.34 eV. The atoms then rearrange, by 15.1 amu^½ Å in mass-weighted distance, and give 0.64 eV to phonons, so the emission peaks at 0.70 eV. Of that relaxation, 0.19 eV is the correction for the cell's size, mostly for the ions' polarisation beyond it. The motion and its forces are only those within the cell. An atom moves by 1.5 Å or more, so that distance is too long if a like site lies nearer. By the forces that set off that motion, the phonons' mean energy is 22 meV, and so the Huang–Rhys factor is 29. That makes the band 0.28 eV wide at half its height in the cold, and 0.44 eV at 300 K. The two states' parabolas cross 0.19 eV up, which is the classical barrier to capture without light. Any error in HSE06's gap passes into these energies. One pair of parabolas doesn't describe so long a move, so the phonons' energy, the Huang–Rhys factor and the barrier can't be trusted. In our tests in GaN, this method's emission peaks were 0.15 to 0.9 eV too low.", "With the Fermi level at the valence-band top, the formation energy is 8.83 eV at a charge of −3. By these runs that charge is never stable, and in a larger cell the defect may not keep it.", "A further or more stable competing phase may rule out the chemical potentials that this study found for the opposite growth, so those potentials aren't given."]}, "run_times": {"this_property": ["Our DFT code, r²SCAN single point, 2 runs (7 atoms): 6 s (75 k-points) and 7 s (243 k-points) on 4 vCPUs (AMD EPYC).", "Our DFT code, r²SCAN single point with band energies, 2 runs (7 atoms, 75 k-points): 6 s (bands at 6 k-points) and 13 s (bands at 39 k-points) on 4 vCPUs (AMD EPYC).", "Our DFT code, HSE06 single point with band energies (7 atoms, 75 k-points, bands at 1 k-point): 24 s on 16 vCPUs (AMD EPYC).", "Our DFT code, r²SCAN single point with band energies (7 atoms, 147 k-points, bands at 4 k-points): 8 s on 4 vCPUs (AMD EPYC).", "Our DFT code, r²SCAN DFPT Γ-point phonons, permittivity and Born charges with their ground state (7 atoms, 72 k-points, further k-points of its own for the field's response): 18 s on 16 vCPUs (AMD EPYC).", "Our DFT code, r²SCAN DFPT Γ-point phonons with their ground state (7 atoms, 392 k-points): 32 s on 16 vCPUs (AMD EPYC).", "pydefect, finite-size charge corrections, 24 runs: 2 to 3 s each on 4 vCPUs (AMD EPYC), summing to 58 s.", "Our DFT code, r²SCAN+rVV10 single point, 6 runs (56 atoms, 1 k-point): from 30 s (charged cell) to 76 s (spin-polarised, charged cell) on 4 vCPUs (Intel Xeon), summing to 4.2 min.", "Our DFT code, r²SCAN+rVV10 single point with band energies (7 atoms, 147 k-points, bands at 4 k-points): 19 s on 4 vCPUs (Intel Xeon).", "Its runs, timed or not, include those on the perfect crystal, and any on an element, but not those behind its hull of competing phases."]}}